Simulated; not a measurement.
{"formula": "V2O3(SeO3)2", "space_group": "P2_1/c", "property": "refractive index and optical absorption", "method": {"name": "r²SCAN by independent particles, moved to HSE06's gap, without excitons, local fields, phonons or spin–orbit coupling", "program": "dft", "known_error": "In our tests on 54 crystals with direct gaps over 1.2 eV, it missed the refractive index measured below the gap by 3% on average, while Abbe numbers were about a quarter too high, and absorption near the edge was often only half the measured."}, "notes": ["The onsets share the error of HSE06's gap. In our tests on 25 oxides of early transition metals to which it gave 2 to 4 eV, HSE06 missed the measured gap, mostly an edge of absorption, by 0.4 eV on average, and was usually too wide.", "The remaining notes are on the crystal's structure and ground state.", "In our tests on thirteen oxides of pentavalent V, the gap in r²SCAN was from 13% narrower than the measured one to 30% wider, and more often wider."], "structure": {"cell": {"a": 8.058, "b": 10.355, "c": 10.423, "beta": 126.72}, "sites": [["V", "4e", 0.0188, 0.1032, 0.2934], ["V", "4e", 0.3721, 0.0312, 0.7167], ["Se", "4e", 0.2445, 0.3366, 0.6329], ["Se", "4e", 0.3166, 0.6559, 0.8764], ["O", "4e", 0.0865, 0.7265, 0.7269], ["O", "4e", 0.1046, 0.5491, 0.3817], ["O", "4e", 0.1381, 0.5444, 0.149], ["O", "4e", 0.223, 0.5298, 0.926], ["O", "4e", 0.2358, 0.186, 0.2903], ["O", "4e", 0.2435, 0.1777, 0.577], ["O", "4e", 0.3682, 0.5747, 0.7641], ["O", "4e", 0.4479, 0.0886, 0.8823], ["O", "4e", 0.4955, 0.6388, 0.2666]], "relaxed_in": "r²SCAN", "starting_structure": "a measured one from the Crystallography Open Database"}, "values": {"refractive_index_at_long_wavelengths": 2.14, "electronic_permittivity": 4.59, "refractive_index_at_589_nm": 2.25, "refractive_index_at_589_nm_by_polarisation": {"nearly perpendicular to the ab plane": 2.11, "along b": 2.24, "at 8° from a": 2.39}, "birefringence_at_long_wavelengths": 0.199, "birefringence_at_589_nm": 0.276, "abbe_number": 13, "onset_of_direct_absorption_at_1_per_μm_eV": 3.26, "onset_above_band_gap_eV": 0.05, "onset_of_direct_absorption_at_10_per_μm_eV": 3.46, "direct_absorption_at_589_nm_per_μm": 0, "efficiency_of_an_ideal_solar_cell_0.5_μm_thick_by_direct_absorption_percent": 2.5}, "ground_state": {"method": "r²SCAN", "program": "dft", "energy_above_hull_meV_per_atom": 0, "magnetic_order": "none"}, "notes_on_the_results": {"notes": ["Every transition is moved up by 1.06 eV, which makes the least direct gap 3.21 eV, as in HSE06. That is also its band gap.", "The transition across r²SCAN's least direct gap, at Γ, is forbidden or nearly so: its Kane energy 2|p|²/m is under 0.01 eV. The first transition at that point whose mean Kane energy is 1 eV or more lies 1.51 eV higher.", "Some polarisation reaches 1 per μm at 3.24 eV, and at 3.39 eV all of them do, a spread of 0.15 eV. The first polarisation lies at 4° from a and the last perpendicular to the ab plane, 86° apart.", "Up to 10 eV, the mean ε₂, smoothed, has peaks of 3.0 at 3.8 eV, 4.1 at 5.2 eV and 5.5 at 7.7 eV."]}, "run_times": {"this_property": ["HSE06 single point with band energies (52 atoms, 20 k-points, bands at 6 k-points): 97 s on 32 vCPUs (Intel Xeon).", "r²SCAN single point with independent-particle optics, 2 runs (52 atoms, 36 k-points): 48 s (1 k-point for the optics, 113 empty bands) and 20 min (191 empty bands) on 16 vCPUs (AMD EPYC).", "Together these used 6.4 vCPU-hours."]}}